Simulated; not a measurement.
{"formula": "NbCrNi6", "space_group": "Pmm2", "property": "magnetocrystalline anisotropy and orbital moments", "method": {"name": "r²SCAN with spin–orbit coupling, in the projected form, by second variation, summed by tetrahedra", "program": "dft", "known_error": "On 20 ferromagnetic metals in our tests, given their measured structures and orders, it had the measured easy direction for 16 and the anisotropy constant within a factor of two for 10, but another order can reverse its sign. r²SCAN has no unique form for spins that can tilt. On 60 random magnets with small cells, in the DFT code but with smearing, older PAW data and coarser k-meshes, the spin–orbit part in its multicollinear form, which we trust less, differed from the projected form's by a median of 21%, and had the other sign for 6. In the projected form, second variation came within 10% of self-consistent runs for 56 of the 58 of those that had both."}, "notes": ["The anisotropy is for 0 K, and includes the dipolar energy. We haven't tested the orbital moments against measurements.", "An element's sites are numbered as they come in the structure.", "The remaining notes are on the crystal's structure and ground state.", "r²SCAN puts the magnetic metals Cr, Fe and Co too low in energy beside many of their compounds, so one that has been made can seem unstable, most of all where that element is among its competing phases.", "r²SCAN can give a metal moments that are too large, or that the real one lacks, and can choose the wrong order."], "values": {"anisotropy_constant_MJ_per_m3": 0.072, "anisotropy_energy_meV_per_magnetic_atom": 0.041, "easy_axis": "b", "hard_axis": "a", "direction_is_clear_of_the_k_point_error": true, "orbital_moments_μB": {"spins along b": {"Cr": 0.012, "Ni4": 0.004}, "spins along c": {"Cr": 0.002, "Ni4": 0.004}}}, "structure": {"cell": {"a": 4.125, "b": 5.048, "c": 4.425}, "sites": [["Nb", "1a", 0, 0, 0], ["Cr", "1d", 0.5, 0.5, 0.3108], ["Ni", "1b", 0, 0.5, 0.9907], ["Ni", "1c", 0.5, 0, 0.348], ["Ni", "2g", 0, 0.2567, 0.4941], ["Ni", "2h", 0.5, 0.2593, 0.8164]], "relaxed_in": "r²SCAN", "starting_structure": "a guess, made by putting other elements into another crystal's structure, and relaxing or resizing it with learned potentials"}, "ground_state": {"method": "r²SCAN", "program": "dft", "energy_above_hull_meV_per_atom": 23, "magnetic_order": "antiferromagnetic"}, "notes_on_the_results": {"notes": ["In the calculated order, spins are opposed in all of the Cr–Cr pairs at 4.13 Å and in all at 4.43 Å. The real crystal's pattern can be another.", "Spin–orbit coupling is added to the collinear state by second variation. In r²SCAN the spin moments within atomic spheres are Cr ±2.54, Ni4 ±0.06 μB.", "The easiest direction is b. Spins along c cost 0.041 meV per magnetic atom more, and along a, the hardest, 0.063. The barrier between the first two is K = 0.072 MJ/m³, to within about 0.026 from the k-points and how they are summed.", "In meV per magnetic atom, the energy along c less that along b is made of +0.069 from spin–orbit coupling in second variation with smearing, −0.030 from removing the smearing and +0.002 from the dipolar fields between the atoms (without a sample's shape). Half the change in each element's spin–orbit energy is Nb −0.012, Cr −0.043, Ni +0.124. That splits what two elements cause together equally between them, and would add up to the first part if second order were exact.", "Orbital moments are means over a site's atoms, projected on orthogonalised (Löwdin) atomic orbitals, in second variation, and positive where parallel to the atom's spin.", "The dipolar part is summed over the spin density of the run without spin–orbit coupling. It leaves out each atom's field on itself, taking an atom to be all the points that lie nearest to it. With touching spheres as the atoms, it would be +0.0025 meV per magnetic atom, in place of +0.0022.", "In its projected form, r²SCAN sees the spin density only along the direction that is being tested, so a tilt of the spins away from that direction has no exchange field.", "The finest k-mesh has 1,728 points. The directions' energies are summed on it by tetrahedra, which have no smearing but converge more slowly with the k-mesh. The density, the spin and orbital moments and the elements' shares have a Gaussian smearing of 0.1 eV. The PAW data and the cutoff, of 528 eV, are the defaults of the DFT code."]}, "run_times": {"this_property": ["r²SCAN single point (16 atoms, 6×6×6 k-mesh, spin-polarised): 47 s on 8 vCPUs (Intel Xeon).", "NumPy and SciPy, dipolar sum over the spin density: 5 s on 8 vCPUs (Intel Xeon).", "r²SCAN single point with force-theorem magnetic anisotropy, continued from the converged state (16 atoms, 6×6×6 k-mesh, 12×12×12 k-mesh for the non-self-consistent bands, spin-polarised): 9.5 min on 8 vCPUs (Intel Xeon).", "Together these used 83 vCPU-minutes."]}}